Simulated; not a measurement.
{"formula": "CrBON", "space_group": "Pmc2_1", "property": "effective masses", "method": {"name": "r²SCAN without spin–orbit coupling or phonons, as the bare bands' conductivity masses, averaged over each edge's carriers at 300 K", "program": "The DFT code and BoltzTraP2 26.3.1", "known_error": "We have no test on magnets or on bands as narrow as its electrons', whose masses depend strongly on the functional, and whose real carriers often hop as small polarons."}, "notes": ["A carrier's mass is the harmonic mean over directions.", "The distance to the next band is the least at one k-point, among the states within 0.1 eV of the edge.", "The moments are held in their order, which a real crystal may have lost at 300 K. Another order, even of nearly the same energy, can halve or double a heavy mass.", "Values are capped at 50 mₑ. A heavier mass is only rough, and the interpolation's noise can make it far too light.", "The remaining notes are on the crystal's structure and ground state.", "r²SCAN can choose the wrong magnetic order, or give one to a crystal that really has none."], "caution": "Some of these results are doubtful; see the notes after them.", "structure": {"cell": {"a": 2.653, "b": 5.465, "c": 4.601}, "sites": [["Cr", "2a", 0, 0.1144, 0], ["B", "2b", 0.5, 0.3907, 0.4247], ["O", "2a", 0, 0.255, 0.5251], ["N", "2b", 0.5, 0.3708, 0.0893]], "relaxed_in": "r²SCAN", "starting_structure": "a calculated one from the Open Quantum Materials Database"}, "values": {"electron_mass_mₑ": 3.5, "electron_masses_by_direction_mₑ": {"along a": 1.6, "along c": 8.2, "along b": 10}, "electron_density_of_states_mass_mₑ": 5.9, "effective_density_of_conduction_states_at_300_K_per_cm3": 3.6e+20, "distance_to_the_next_conduction_band_of_its_spin_eV": 0.0, "hole_mass_mₑ": 2.9, "hole_masses_by_direction_mₑ": {"along c": 1.1, "along a": 10, "along b": "over 50"}, "hole_density_of_states_mass_mₑ": 12, "effective_density_of_valence_states_at_300_K_per_cm3": 1.1e+21, "distance_to_the_next_valence_band_of_its_spin_eV": 0.0}, "ground_state": {"method": "r²SCAN", "program": "dft", "energy_above_hull_meV_per_atom": 549, "magnetic_order": "antiferromagnetic"}, "notes_on_the_results": {"notes": ["Holes: 1.05 mₑ along c, 10.4 along a and 240 along b, with a harmonic mean of 2.86. Their density-of-states mass, with all bands and valleys, is 12.3 mₑ. At the edge's own wavevector, the next band of its spin lies 0.02 eV lower. Among the states within 0.1 eV of the edge, that vertical distance falls to zero.", "The gap of these bands, 0.80 eV, is well under HSE06's, 2.18, but HSE06 can overstate the gaps of such compounds, so either may be the nearer.", "The magnetic cell is twice as large as the crystal's primitive cell. That folds the bands, so the next band can be the same one, brought from another wavevector.", "The remaining notes are on the crystal's structure and ground state.", "Another structure of this formula, one from OQMD in space group Pmc2_1 too but with its atoms arranged differently, lies 227 meV per atom below the crystal.", "Without a U, the gap in r²SCAN of a compound with moments on an open d shell can be several times too narrow."]}, "run_times": {"this_property": ["r²SCAN single point with band energies, 7 runs (16 atoms, 294 k-points, spin-polarised): from 10 s (bands at 2 k-points) to 39 s (bands at 320 k-points) on 16 vCPUs (AMD EPYC), summing to 2.8 min.", "BoltzTraP2, band interpolation and Boltzmann transport (16 atoms, 8 bands, 756 irreducible k-points): 48 s on 4 vCPUs (AMD EPYC).", "Together these used 48 vCPU-minutes."]}}